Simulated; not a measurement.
{"formula": "C16H11ClOSe", "space_group": "P-1", "property": "Bader charges", "method": {"name": "r²SCAN+rVV10, with Bader's analysis of the density", "program": "our DFT code", "known_error": "In our tests on over 100 crystals, our DFT code's and VASP's mean charges of an element differed by 0.01 e in the median, and by about 0.3 e at most, in perchlorates, where our DFT code's match a calculation with all the electrons."}, "notes": ["Sites are numbered by element in the order of the structure's list, and are given only where an element's atoms differ by 0.05 e or more.", "A Bader charge is not an oxidation state: in a salt it's usually smaller, and in an alloy it also counts how the atoms share the space.", "Our own script averages the atoms' charges, and gives any maximum of the density on a bond between two like atoms of a non-metal or metalloid to those atoms.", "The remaining notes are on the crystal's structure and ground state.", "In a crystal of molecules, the gap in r²SCAN+rVV10 was typically 35 to 45% narrower than by G₀W₀ in our tests."], "structure": {"cell": {"a": 7.537, "b": 9.158, "c": 9.809, "alpha": 84.48, "beta": 73.27, "gamma": 82.97}, "sites": [["C", "2i", 0.0485, 0.2839, 0.4293], ["C", "2i", 0.0742, 0.8991, 0.6704], ["C", "2i", 0.0946, 0.0135, 0.3072], ["C", "2i", 0.0949, 0.7638, 0.6115], ["C", "2i", 0.1781, 0.2931, 0.8847], ["C", "2i", 0.1903, 0.3418, 1.0094], ["C", "2i", 0.2179, 0.1973, 0.4077], ["C", "2i", 0.2183, 0.385, 0.758], ["C", "2i", 0.2386, 0.0637, 0.3462], ["C", "2i", 0.2438, 0.4836, 0.0135], ["C", "2i", 0.2618, 0.534, 0.1399], ["C", "2i", 0.2688, 0.523, 0.7606], ["C", "2i", 0.2848, 0.578, 0.8858], ["C", "2i", 0.3158, 0.6712, 0.1418], ["C", "2i", 0.3407, 0.7186, 0.8911], ["C", "2i", 0.355, 0.7647, 0.0164], ["H", "2i", 0.0301, 0.3884, 0.4773], ["H", "2i", 0.113, 0.9074, 0.2622], ["H", "2i", 0.1355, 0.1844, 0.8834], ["H", "2i", 0.1596, 0.2717, 0.1072], ["H", "2i", 0.1885, 0.9387, 0.6979], ["H", "2i", 0.2093, 0.3487, 0.6583], ["H", "2i", 0.2356, 0.462, 0.2363], ["H", "2i", 0.3314, 0.2347, 0.4377], ["H", "2i", 0.3338, 0.704, 0.2397], ["H", "2i", 0.3777, 0.79, 0.7945], ["H", "2i", 0.4013, 0.8721, 0.0178], ["O", "2i", 0.3098, 0.5241, 0.4658], ["Se", "2i", 0.3328, 0.64, 0.5786], ["Cl", "2i", 0.4498, 0.9536, 0.3199]], "relaxed_in": "r²SCAN+rVV10", "starting_structure": "a measured one from the Crystallography Open Database"}, "values": {"mean_charges_e": {"C": -0.04, "H": 0.07, "O": -1.07, "Se": 1.29, "Cl": -0.26}, "charges_of_unlike_sites_e": {"C1": -0.01, "C2": -0.02, "C3": 0.02, "C4": -0.26, "C5": -0.02, "C6": -0.02, "C7": 0.01, "C8": -0.01, "C9": 0.02, "C10": 0.0, "C11": -0.03, "C12": -0.27, "C13": 0.01, "C14": -0.03, "C15": -0.04, "C16": -0.04, "H1": 0.11, "H2": 0.09, "H3": 0.04, "H4": 0.06, "H5": 0.06, "H6": 0.08, "H7": 0.07, "H8": 0.09, "H9": 0.07, "H10": 0.02, "H11": 0.04}, "mean_basin_volumes_Å3": {"C": 10.9, "H": 6.5, "O": 16.4, "Se": 18.2, "Cl": 30.5}}, "ground_state": {"method": "r²SCAN+rVV10", "program": "our DFT code", "energy_above_hull_meV_per_atom": 254, "magnetic_order": "none"}, "notes_on_the_results": {"notes": ["The basins leave out 3% of the cell, where the density is under 0.001 electrons per bohr³.", "The remaining notes are on the crystal's structure and ground state.", "Its volume ends 6% smaller than in the measured structure from which it began. The calculation leaves out thermal and zero-point expansion."]}, "run_times": {"this_property": ["Our DFT code, r²SCAN+rVV10 single point with Bader charges (60 atoms, 60 k-points): 40 s on 16 vCPUs (Intel Xeon)."]}}